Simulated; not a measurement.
{"formula": "TiPd4Pt", "space_group": "Cmmm", "property": "electric field gradients and quadrupole couplings", "method": {"name": "r²SCAN", "program": "our DFT code", "known_error": "These runs use's own PAW data, which differ from the ground state's."}, "notes": ["The gradients are for atoms at rest. Vzz is the tensor's principal value of largest size. A coupling is the size of eQVzz/h, for the isotope's tabulated quadrupole moment Q (Stone, IAEA, INDC(NDS)-0833, 2021). A site's number counts its element's sites in the structure's order.", "Spin–orbit coupling is left out, which can move the gradients at and beside Pt. In our tests it moved some heavy elements' by next to nothing, and Bi's in Bi₂Se₃ by over half.", "We haven't compared a gradient at Pt with measurement, so the known error doesn't cover it."], "caution": "Some of these results are doubtful; see the notes after them.", "values": {"sites": {"Ti": {"Vzz_1e21_V_per_m2": 0.43, "asymmetry": 0.05, "isotope": "49Ti", "quadrupole_coupling_size_MHz": 2.58, "highest_NQR_line_MHz": 0.554}, "Pd1": {"Vzz_1e21_V_per_m2": -5.74, "asymmetry": 0.15, "isotope": "105Pd", "quadrupole_coupling_size_MHz": 91.6, "highest_NQR_line_MHz": 27.4}, "Pd2": {"Vzz_1e21_V_per_m2": -4.61, "asymmetry": 0.37, "isotope": "105Pd", "quadrupole_coupling_size_MHz": 73.5, "highest_NQR_line_MHz": 21.5}, "Pt": {"Vzz_1e21_V_per_m2": -16.8, "asymmetry": 0.33, "Vzz_axis": "along b"}}}, "structure": {"cell": {"a": 3.895, "b": 11.593, "c": 3.962}, "sites": [["Ti", "2a", 0, 0, 0], ["Pd", "4i", 0, 0.3389, 0], ["Pd", "4j", 0, 0.1649, 0.5], ["Pt", "2c", 0.5, 0, 0.5]], "relaxed_in": "r²SCAN", "starting_structure": "a guess, made by putting other elements into another crystal's structure, and relaxing or resizing it with learned potentials"}, "ground_state": {"method": "r²SCAN", "program": "our DFT code", "energy_above_hull_meV_per_atom": 2, "magnetic_order": "none"}, "notes_on_the_results": {"notes": ["By Löwdin's projections in our DFT code, Pt's d orbitals hold 9.01 electrons, and dxy + dx²−y² − (dxz + dyz)/2 − dz² is −0.05, with z along the axis of Vzz. These counts move charge from anions to cations, so they compare only between sites with like neighbours, and to about 0.03 electron. A positive imbalance makes Vzz more positive, but uneven p orbitals, which aren't counted, often outweigh it.", "The gradient at Pd1, Pd2 and Pt is what is left of large parts that cancel. In our repeats of gradients over 0.3 × 10²¹ V/m² that passed our other checks, our DFT code's and VASP's sizes differed by over a quarter at 3 of 36 sites of Pd.", "At Ti, Pd1 and Pd2, a coarser mesh of k-points may change the gradient by up to a quarter, or by 0.04 × 10²¹ V/m² where it is small."]}, "run_times": {"this_property": ["Our DFT code, r²SCAN single point with electric field gradients (6 atoms, 4,200 k-points): 63 s on 4 vCPUs (Intel Xeon).", "Our DFT code, r²SCAN single point with electric field gradients on a coarser k-mesh as a check (6 atoms, 2,112 k-points): 41 s on 4 vCPUs (Intel Xeon).", "Our DFT code, r²SCAN single point (6 atoms, 972 k-points): 27 s on 4 vCPUs (AMD EPYC).", "Together these used 8.7 vCPU-minutes."]}}